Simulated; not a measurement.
{"material": "amorphous SiO₂/largely crystalline HfO₂ with an oxide layer of 75% Lu and 25% Al", "family": "dipole layers between amorphous silica and largely crystalline hafnia", "design": {"dopant": "Al", "codopant": "Lu", "share": 75}, "added_cations_1e14_per_cm2": {"Al": 1.81, "Lu": 5.44}, "method": "Learned potentials made this structure. NEP89 quenched the two films, and PET-MAD relaxed them, and then, with every mass set to 25 u, melted the middle of the stack at 5000 K, held it at 3200 K for 4.5 ps, cooled it to 1400 K in 9 ps and then to 100 K, and relaxed it. r²SCAN at 500 eV (PAW, Γ point, dipole correction) then relaxed it for up to 12 steps, towards 0.12 eV/Å. Atoms tagged 0 stayed where the potentials put them, and those tagged 2 moved as one body. The undoped stacks' and crystalline oxides' values were calculated beforehand in the DFT code, with the same PAW files. A threshold shift is the vacuum step of a blank, which is the same stack with a layer of HfO₂, less this stack's.", "check_against_measurements": "This method missed its check: for six elements, differences between mean shifts were 0.32 V off, where 0.25 was allowed and predicting no change gives 0.44. That supports a large change's direction, and not its size. The other quantities are unchecked. Measured with Al alone, in other stacks: +40 mV for each 10¹⁴/cm² (Suarez-Segovia et al., IEEE Electron Device Letters), and +0.12 V for 0.56 nm of its oxide (Zheng et al., IEEE Transactions on Electron Devices, 2022). No measured shift was compared for Lu.", "limits": "There is no silicon channel, gate metal or fixed charge, and the layer was put at the interface by hand. The potentials have no explicit long-range electrostatics. PET-MAD's energies favour large dipoles more than r²SCAN's do, so it probably exaggerates differences between layers. The slab's free faces can set its gap. The melt's height is fixed by an assumed volume for each oxide, which the added thickness mostly repeats.", "note": "This is one small glass. Its step scatters from glass to glass by 0.6 to 1.2 V, depending on the layer, so only the mean of many is a prediction. A state's shares are as the DFT code divides it among the atoms, and another division would give other shares.", "zero_of_the_shifts": "The blank only adds HfO₂ to HfO₂, which should shift nothing, yet its vacuum step lies 0.26 ± 0.05 V from that of the stack with no layer, for an unknown cause. So the zero of these shifts is unsure by about that much, and those from the blank were mostly more negative than the measured ones. This layer's mean shift is negative from the blank and positive from the stack with no layer, so the calculation doesn't show which way it moves a threshold.", "threshold_shift_of_all_cells_V": {"mean": -0.116, "standard_error": 0.075, "cells": 128, "mean_from_the_stack_with_no_layer": 0.149}, "r2SCAN": {"vacuum_step_hafnia_less_silica_eV": -0.689, "slab_gap_eV": 4.381, "highest_filled_state_shares": {"Si": 0.01, "O": 0.92, "Hf": 0.02, "Al": 0.0, "Lu": 0.04}, "lowest_empty_state_shares": {"Si": 0.0, "O": 0.39, "Hf": 0.61, "Al": 0.0, "Lu": 0.0}, "threshold_shift_V": -0.916, "largest_force_left_eV_per_angstrom": 1.334, "dopants": {"Al": {"effective_coordination_number": 4.08, "oxygen_bond_angstrom": 1.789, "share_of_its_oxygens_on_Si": 0.38, "share_of_its_oxygens_on_Hf": 0.5}, "Lu": {"effective_coordination_number": 4.53, "oxygen_bond_angstrom": 2.163, "share_of_its_oxygens_on_Si": 0.68, "share_of_its_oxygens_on_Hf": 0.4}}, "Si_O_Si_bridges": 39, "oxygens_on_one_Si": 18, "O_O_bonds": 0}, "structure_from_the_learned_potentials": {"cell_angstrom": [10.5, 10.5, 29.0], "elements": "Si Si O O Si O O Si O Si Si Si O O O O Si Si O O O O Si O O O O O Si O Si O O O O O Si O Si O Si O O O O O O O O O Si O Si Si Si Si O Si O O O O O Si Si O O O O O O Si O Hf O Hf O O O O O O O O O Hf O Hf Hf O O O O O O Hf Hf O Hf Hf O O O O O O Hf Hf O Hf Hf Hf O O Hf O Hf O O Hf O Hf O O Hf Hf O Hf O O O O O O Hf O O O O Hf O Hf O O O O O O O O O Al Lu Lu O Lu Lu O O Lu Lu O Al O", "tags": "01100001000110100010110101011010010101101011100000010111000111101101010122212111112121121221121211112112222111212221222222221211222111221122111111111111111111111111", "positions_angstrom": [[4.136, 7.156, 6.348], [0.572, 8.332, 14.646], [7.415, 0.276, 13.638], [8.192, 3.64, 8.667], [0.783, 10.255, 6.0], [3.46, 0.611, 9.033], [5.888, 6.121, 8.567], [4.441, 6.238, 11.697], [10.328, 5.417, 7.945], [1.398, 2.364, 6.494], [1.23, 7.497, 5.92], [7.519, 6.06, 11.885], [7.678, 4.621, 15.266], [1.045, 3.868, 6.07], [4.58, 2.49, 10.503], [9.166, 0.664, 8.866], [3.33, 0.616, 7.425], [4.938, 7.411, 8.964], [7.91, 7.625, 11.639], [4.761, 0.127, 6.886], [6.202, 8.36, 13.971], [1.094, 7.005, 10.036], [5.347, 4.935, 7.545], [5.261, 10.451, 11.046], [4.253, 4.158, 8.454], [3.032, 0.985, 11.837], [7.31, 9.97, 7.101], [9.234, 6.524, 9.496], [9.586, 0.522, 10.428], [4.71, 5.647, 6.229], [8.942, 4.81, 9.571], [0.608, 2.029, 7.875], [0.932, 1.259, 5.365], [1.861, 2.383, 14.082], [3.703, 7.352, 7.907], [3.755, 4.925, 11.023], [5.804, 9.42, 7.17], [0.379, 1.535, 10.512], [8.71, 4.237, 13.96], [8.168, 1.87, 6.72], [0.719, 2.717, 9.441], [9.794, 10.191, 6.597], [4.12, 0.621, 14.929], [9.919, 1.225, 13.411], [5.278, 5.883, 15.245], [0.265, 6.257, 5.476], [1.03, 7.616, 7.549], [5.348, 8.243, 6.102], [2.071, 10.156, 7.019], [5.714, 8.797, 8.673], [7.937, 3.423, 7.093], [10.282, 3.953, 9.96], [8.584, 0.428, 7.344], [4.079, 0.906, 10.56], [3.725, 3.738, 9.919], [1.249, 3.646, 14.964], [6.418, 3.913, 6.916], [10.377, 4.962, 6.383], [2.784, 7.264, 5.492], [4.573, 7.375, 10.518], [1.027, 3.412, 16.557], [7.864, 4.954, 10.756], [5.4, 3.611, 13.802], [0.256, 6.779, 8.714], [8.414, 1.369, 12.986], [8.292, 0.97, 11.344], [2.973, 2.084, 6.796], [10.193, 9.686, 11.1], [0.846, 8.879, 5.149], [2.208, 3.25, 9.665], [8.918, 4.305, 6.138], [5.856, 4.377, 15.113], [3.441, 0.327, 23.787], [10.061, 7.325, 22.323], [5.927, 2.075, 22.023], [8.214, 5.594, 19.743], [5.925, 5.574, 22.03], [1.563, 5.89, 18.293], [8.636, 7.282, 16.487], [7.044, 2.124, 18.201], [9.508, 5.358, 17.895], [1.469, 8.662, 18.712], [0.676, 9.073, 22.031], [9.514, 9.187, 18.102], [0.674, 5.576, 22.036], [0.015, 7.366, 17.88], [3.762, 7.964, 15.612], [2.148, 2.076, 23.415], [5.831, 0.441, 18.31], [8.69, 3.824, 23.792], [8.65, 2.08, 21.828], [4.07, 9.713, 17.887], [9.975, 2.013, 18.342], [3.403, 2.082, 21.831], [3.914, 7.332, 20.03], [10.061, 3.825, 22.32], [3.283, 2.039, 19.784], [7.235, 0.165, 19.776], [0.408, 3.868, 18.368], [8.41, 2.057, 19.71], [5.926, 9.074, 22.028], [2.351, 4.807, 14.862], [4.495, 3.872, 20.184], [3.402, 9.073, 21.834], [3.439, 3.824, 23.79], [8.648, 5.574, 21.835], [2.147, 5.574, 23.42], [3.199, 9.19, 19.625], [6.763, 9.907, 17.0], [8.352, 8.978, 19.792], [2.147, 9.073, 23.418], [0.457, 0.129, 18.431], [8.69, 0.328, 23.782], [8.688, 7.325, 23.793], [7.396, 9.073, 23.416], [7.238, 7.361, 19.886], [10.064, 0.325, 22.315], [6.248, 3.824, 23.841], [3.398, 5.574, 21.833], [7.398, 2.076, 23.412], [3.438, 7.324, 23.788], [4.814, 0.326, 22.317], [6.251, 0.327, 23.841], [0.998, 3.823, 23.847], [3.153, 5.477, 19.633], [7.396, 5.574, 23.418], [6.988, 5.369, 17.986], [5.748, 3.783, 18.389], [1.001, 0.326, 23.841], [0.998, 7.327, 23.851], [6.248, 7.325, 23.844], [8.058, 2.948, 13.248], [4.556, 0.289, 20.205], [1.99, 0.513, 19.711], [4.81, 3.824, 22.316], [8.65, 9.071, 21.833], [2.002, 3.606, 19.546], [9.806, 7.213, 19.967], [0.676, 2.077, 22.028], [4.811, 7.323, 22.317], [4.46, 2.046, 18.228], [3.118, 9.885, 15.996], [3.805, 6.92, 12.974], [7.213, 3.829, 20.003], [8.53, 5.592, 13.084], [5.961, 5.882, 12.175], [1.011, 7.513, 16.054], [9.751, 3.894, 20.145], [4.15, 5.228, 17.988], [1.753, 9.498, 14.381], [9.705, 9.15, 14.783], [8.121, 5.673, 16.724], [3.961, 2.146, 13.597], [2.95, 6.103, 16.349], [5.585, 3.526, 16.403], [1.236, 0.537, 12.989], [6.659, 9.419, 12.183], [0.548, 7.41, 13.332], [1.564, 0.301, 16.841], [10.196, 7.626, 11.506], [7.742, 9.01, 15.437], [9.747, 0.267, 20.239], [4.827, 7.347, 14.345], [10.225, 4.076, 14.43]]}, "structure_after_r2SCAN": {"cell_angstrom": [10.5, 10.5, 29.0], "elements": "Si Si O O Si O O Si O Si Si Si O O O O Si Si O O O O Si O O O O O Si O Si O O O O O Si O Si O Si O O O O O O O O O Si O Si Si Si Si O Si O O O O O Si Si O O O O O O Si O Hf O Hf O O O O O O O O O Hf O Hf Hf O O O O O O Hf Hf O Hf Hf O O O O O O Hf Hf O Hf Hf Hf O O Hf O Hf O O Hf O Hf O O Hf Hf O Hf O O O O O O Hf O O O O Hf O Hf O O O O O O O O O Al Lu Lu O Lu Lu O O Lu Lu O Al O", "tags": "01100001000110100010110101011010010101101011100000010111000111101101010122212111112121121221121211112112222111212221222222221211222111221122111111111111111111111111", "positions_angstrom": [[4.136, 7.156, 6.348], [-0.042, 8.134, 14.386], [7.067, 0.219, 13.584], [8.192, 3.64, 8.667], [0.783, 10.255, 6.0], [3.46, 0.611, 9.033], [5.888, 6.121, 8.567], [4.305, 6.151, 11.585], [10.328, 5.417, 7.945], [1.398, 2.364, 6.494], [1.23, 7.497, 5.92], [7.397, 5.952, 11.922], [7.219, 3.984, 15.206], [1.045, 3.868, 6.07], [4.613, 2.457, 10.44], [9.166, 0.664, 8.866], [3.33, 0.616, 7.425], [4.938, 7.411, 8.964], [7.755, 7.517, 11.664], [4.761, 0.127, 6.886], [5.758, 8.357, 14.033], [1.051, 7.025, 10.047], [5.347, 4.935, 7.545], [5.128, 10.364, 11.042], [4.253, 4.158, 8.454], [2.977, 1.041, 11.882], [7.31, 9.97, 7.101], [9.192, 6.533, 9.438], [9.48, 0.478, 10.421], [4.71, 5.647, 6.229], [8.98, 4.794, 9.565], [0.608, 2.029, 7.875], [0.932, 1.259, 5.365], [1.492, 2.077, 14.067], [3.703, 7.352, 7.907], [3.554, 4.916, 10.882], [5.804, 9.42, 7.17], [0.242, 1.548, 10.561], [8.309, 3.96, 13.892], [8.168, 1.87, 6.72], [0.703, 2.67, 9.445], [9.794, 10.191, 6.597], [3.729, 0.207, 15.001], [9.655, 1.006, 13.295], [5.531, 5.744, 15.021], [0.265, 6.257, 5.476], [1.03, 7.616, 7.549], [5.348, 8.243, 6.102], [2.071, 10.156, 7.019], [5.714, 8.797, 8.673], [7.937, 3.423, 7.093], [10.338, 3.962, 9.913], [8.584, 0.428, 7.344], [4.028, 0.92, 10.596], [3.703, 3.664, 9.883], [0.813, 3.351, 14.833], [6.418, 3.913, 6.916], [10.377, 4.962, 6.383], [2.784, 7.264, 5.492], [4.49, 7.385, 10.502], [0.586, 3.15, 16.423], [8.076, 4.9, 10.89], [5.06, 3.522, 13.367], [0.256, 6.779, 8.714], [8.151, 1.188, 12.87], [8.101, 0.746, 11.245], [2.973, 2.084, 6.796], [10.205, 9.694, 11.082], [0.846, 8.879, 5.149], [2.216, 3.092, 9.643], [8.918, 4.305, 6.138], [5.509, 4.115, 14.759], [2.392, 0.104, 23.366], [9.012, 7.102, 21.902], [4.878, 1.852, 21.602], [7.227, 5.39, 19.315], [4.875, 5.352, 21.609], [0.65, 5.692, 17.958], [7.889, 7.086, 16.209], [6.109, 1.815, 17.711], [8.578, 5.133, 17.51], [0.5, 8.453, 18.449], [-0.374, 8.85, 21.61], [8.673, 9.066, 17.543], [-0.376, 5.353, 21.616], [-0.899, 7.141, 17.586], [3.242, 7.576, 15.469], [1.099, 1.853, 22.994], [4.886, 0.185, 18.097], [7.64, 3.601, 23.371], [7.601, 1.858, 21.407], [3.266, 9.361, 17.618], [9.056, 1.816, 17.875], [2.354, 1.859, 21.41], [2.962, 7.093, 19.67], [9.011, 3.602, 21.899], [2.289, 1.853, 19.373], [6.208, 0.095, 19.615], [-0.537, 3.67, 18.001], [7.455, 1.845, 19.288], [4.876, 8.851, 21.607], [1.879, 4.54, 14.608], [3.54, 3.628, 19.761], [2.352, 8.85, 21.414], [2.39, 3.602, 23.369], [7.598, 5.351, 21.414], [1.098, 5.351, 22.999], [2.231, 8.945, 19.286], [6.152, 9.313, 17.39], [7.258, 8.852, 19.194], [1.097, 8.85, 22.997], [-0.409, -0.038, 18.013], [7.64, 0.105, 23.361], [7.639, 7.102, 23.372], [6.346, 8.85, 22.995], [6.272, 7.145, 19.484], [9.014, 0.102, 21.894], [5.199, 3.601, 23.42], [2.349, 5.351, 21.412], [6.348, 1.853, 22.991], [2.389, 7.101, 23.367], [3.764, 0.103, 21.896], [5.201, 0.104, 23.42], [-0.051, 3.6, 23.426], [2.222, 5.232, 19.262], [6.346, 5.351, 22.997], [6.054, 5.106, 17.578], [4.802, 3.523, 17.949], [-0.049, 0.103, 23.42], [-0.051, 7.104, 23.43], [5.198, 7.102, 23.423], [7.776, 2.762, 12.972], [3.57, 0.104, 19.805], [1.038, 0.307, 19.365], [3.761, 3.602, 21.895], [7.6, 8.848, 21.412], [1.016, 3.426, 19.247], [8.796, 7.032, 19.496], [-0.374, 1.854, 21.607], [3.761, 7.1, 21.896], [3.522, 1.811, 17.836], [2.427, 9.522, 15.739], [3.676, 6.713, 12.919], [6.215, 3.563, 19.536], [8.015, 5.462, 13.35], [5.826, 5.719, 11.9], [0.356, 7.436, 15.847], [8.76, 3.649, 19.742], [3.265, 5.002, 17.612], [1.186, 9.248, 14.052], [9.063, 8.897, 14.443], [7.137, 5.546, 16.295], [3.648, 2.03, 13.95], [2.034, 5.926, 16.093], [4.604, 3.25, 15.833], [1.005, 0.421, 12.696], [6.392, 9.238, 12.196], [0.078, 7.044, 13.218], [0.866, -0.001, 16.531], [9.993, 7.619, 11.372], [7.27, 8.975, 15.499], [8.735, 0.039, 19.752], [4.54, 7.142, 14.368], [9.832, 3.806, 14.295]]}, "run_times": ["melt and quench of 2 cells with the learned potential PET-MAD, 64 runs (164 atoms): 2,341 to 5,345 s each on 4 vCPUs (AMD EPYC, Intel Xeon).", "r²SCAN relaxation, 128 runs (164 atoms): 129 to 1,800 s each on 16 vCPUs (AMD EPYC, Intel Xeon).", "HSE06 single point, 4 runs (164 atoms): 453 to 1,175 s each on 16 vCPUs (AMD EPYC, Intel Xeon)."]}